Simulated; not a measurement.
{"formula": "SrScAu2", "space_group": "P4/mmm", "property": "plasma frequency and Fermi velocity", "method": {"name": "r²SCAN", "program": "The DFT code and BoltzTraP2 26.3.1", "known_error": "In our tests on 28 metals, its plasma frequencies missed the measured ones by 13% in the median and were mostly too high, most of all in the magnets Fe and FeSn, at 1.7 and 2.6 times the measured."}, "notes": ["BoltzTraP2 interpolated the bands from 525 irreducible k-points. The sums over the Fermi surface are at 300 K, without spin–orbit coupling. The plasma frequency is Drude's, unscreened. All electrons are taken to have one mean free path λ, which isn't calculated. Correlations that make electrons heavier are left out."], "values": {"plasma_frequency_eV": 4.81, "rms_fermi_velocity_1e5_m_per_s": 5.05, "resistivity_times_mean_free_path_1e-16_ohm_m2": 11.4, "lowest_plasma_frequency_eV": 3.96, "highest_plasma_frequency_eV": 5.19, "resistivity_times_mean_free_path_along_best_axis_1e-16_ohm_m2": 10.1, "resistivity_times_mean_free_path_along_worst_axis_1e-16_ohm_m2": 15.0}, "structure": {"cell": {"a": 3.529, "c": 7.412}, "sites": [["Sr", "1a", 0, 0, 0], ["Sc", "1b", 0, 0, 0.5], ["Au", "2h", 0.5, 0.5, 0.301]], "relaxed_in": "r²SCAN", "starting_structure": "a calculated one from the Alexandria database"}, "ground_state": {"method": "r²SCAN", "program": "dft", "energy_above_hull_meV_per_atom": 63, "magnetic_order": "none"}, "notes_on_the_results": {"notes": ["The plasma frequency is 5.19 eV in the ab plane and 3.96 along c, with a root mean square of 4.81. On their own k-mesh, these sums have 0.80 states per eV and atom at the Fermi level.", "The resistivity times λ is 10.1 × 10⁻¹⁶ Ω m² in the ab plane and 15.0 along c, with a harmonic mean of 11.4."]}, "run_times": {"this_property": ["r²SCAN single point with band energies, 5 runs (4 atoms, 486 k-points): from 9 s (bands at 92 k-points) to 27 s (bands at 320 k-points) on 4 vCPUs (Intel Xeon), summing to 89 s.", "BoltzTraP2, band interpolation and Boltzmann transport, 3 runs (4 atoms): from 8 s (5 bands, 92 irreducible k-points) to 8 s (5 bands, 525 irreducible k-points) on 4 vCPUs (AMD EPYC), summing to 24 s.", "Together these used 7.5 vCPU-minutes."]}}